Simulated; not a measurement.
{"formula": "Cs2Zn3SnAs4", "space_group": "C222", "property": "orbital make-up of the electronic states", "method": {"name": "r²SCAN+rVV10, with Löwdin's projections of the states", "program": "our DFT code", "known_error": "In our tests on 61 crystals, our DFT code and VASP agreed within 0.05 eV on a centre and 1 point on a share nine times in ten, but another choice of orbitals often changes a share by 10 to 60% of itself, and typically moves a centre by 0.1 eV, or by 0.3 for an early metal's d and 0.7 for a metal's p."}, "notes": ["Our DFT code projects the states on free atoms' orbitals, made orthogonal by Löwdin's method, and our own script averages over energy, so counts and shares are approximate.", "A shell's centre is the mean energy of the middle 80% of its filled states, over all its element's atoms, and its marks are the means around their 10% and 90% points. Its count includes its share of the bonds, so a formally empty shell has one too.", "In our tests against measurement (in arXiv:1505.05245 and arXiv:2007.11150), r²SCAN put the d states of Zn and Cd 1.6 to 3.2 eV too high.", "Energies are from the valence-band top, and states are counted down to −17 eV. A shell may have gaps between its marks, so its centre is a mean and needn't be a level. Weight in a distant band can pull a mark far out, and the centre too.", "The shares of the highest filled and the lowest empty state are means over any states that are degenerate with them. Those within 0.3 eV can differ, since a flatter band nearby can outweigh that state.", "The empty d shell of Cs isn't projected on, so the other atoms' shares take in part of that weight.", "These states are calculated without spin–orbit coupling, which would split Cs 5p and Sn 5p."], "caution": "Some of these results are doubtful; see the notes after them.", "values": {"filled_shells": {"Cs 5p": {"electrons_per_atom": 6.0, "centre_eV": -9.2, "lower_mark_eV": -9.5, "upper_mark_eV": -8.8}, "Zn 3d": {"electrons_per_atom": 10.0, "centre_eV": -7.22, "lower_mark_eV": -7.5, "upper_mark_eV": -6.9}, "Sn 5s": {"electrons_per_atom": 1.3, "centre_eV": -8.49, "lower_mark_eV": -12.4, "upper_mark_eV": -5.8}, "Sn 5p": {"electrons_per_atom": 2.5, "centre_eV": null, "lower_mark_eV": null, "upper_mark_eV": -2.1}, "As 4s": {"electrons_per_atom": 1.8, "centre_eV": -10.34, "lower_mark_eV": -12.1, "upper_mark_eV": -5.1}, "As 4p": {"electrons_per_atom": 4.3, "centre_eV": -2.36, "lower_mark_eV": -5.8, "upper_mark_eV": -0.6}}, "shares_within_0.3_eV_of_the_valence_band_top_percent": {"As 4p": 92, "Zn 3d": 3, "the rest": 4}, "shares_within_0.3_eV_of_the_conduction_band_bottom_percent": {"Sn 5s": 24, "As 4p": 20, "Sn 5p": 1, "Zn 3d": 1, "the rest": 54}, "shares_of_the_highest_filled_state_percent": {"As 4p": 94, "Zn 3d": 3, "the rest": 3}, "shares_of_the_lowest_empty_state_percent": {"Sn 5s": 25, "As 4p": 14, "Zn 3d": 1, "the rest": 61}}, "structure": {"cell": {"a": 5.922, "b": 15.197, "c": 5.922}, "sites": [["Cs", "4k", 0.25, 0.25, 0.2525], ["Zn", "2a", 0, 0, 0], ["Zn", "2b", 0, 0.5, 0], ["Zn", "2c", 0.5, 0, 0.5], ["Sn", "2d", 0, 0, 0.5], ["As", "8l", 0.2449, 0.3984, 0.7553]], "relaxed_in": "r²SCAN+rVV10", "starting_structure": "a calculated one, made by putting other elements into a structure from the Materials Project or the Crystallography Open Database and relaxing it with the learned potential PET-OMat"}, "ground_state": {"method": "r²SCAN+rVV10", "program": "our DFT code", "energy_above_hull_meV_per_atom": 8, "magnetic_order": "none"}, "notes_on_the_results": {"notes": ["Part of Sn 5p lies far down, among the s bands, which pull its lower mark down to −11.1 eV, and can pull its centre too, which comes out at −5.24 eV, so neither is given as a value.", "The highest energy at which Cs 5p holds most of the states is −8.77 eV, and the next band begins 0.65 eV above that.", "The rest of the states lies in shells that aren't named, such as most elements' outer s, or in no orbital, as between the atoms. At the conduction-band bottom it is so large that the named shells are a poor description. Most metals' empty p shells aren't projected on, so their neighbours' counts and shares take in part of that weight.", "The remaining notes are on the crystal's structure and ground state.", "The crystal lies 8 meV per atom above another structure of this formula, one from our own calculations in space group Ibam.", "In r²SCAN+rVV10, a gap as narrow as this crystal's is often half the real one, or less.", "Spin–orbit coupling takes the ground state's density of states at the Fermi level from 0.00 to 0.02 per eV per atom."]}, "run_times": {"this_property": ["Our DFT code, r²SCAN+rVV10 single point with density of states (10 atoms, 294 k-points, 10×10×10 k-mesh for the density of states): 53 s on 16 vCPUs (AMD EPYC)."]}}